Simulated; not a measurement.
{"formula": "Na2MnCr2O6", "space_group": "C2/m", "property": "refractive index and optical absorption", "method": {"name": "r²SCAN+U by independent particles, moved to HSE06's gap, without excitons, local fields, phonons or spin–orbit coupling", "program": "dft", "known_error": "We have no test on magnets, and in our tests on 54 other crystals with direct gaps over 1.2 eV, it missed the refractive index measured below the gap by 3% on average."}, "notes": ["In a magnet one shift for all transitions is crude, and those within an ion's own shell, which colour many such crystals, are missing. Its magnetic order, with its orbitals, has less symmetry than the given structure, and so adds to any difference between polarisations. Domains, or warmth, would average that part out.", "The onsets share the error of HSE06's gap. In our tests on 44 magnetic insulators of 3d metals, HSE06 missed the measured gap, mostly an edge of absorption, by 0.7 eV on average, and was usually too wide.", "Coordinates of k are in the reciprocal axes of the conventional cell.", "The remaining notes are on the crystal's structure and ground state.", "In our tests on oxides, the gap in r²SCAN with a U missed measured ones by 0.5 eV on average, and was about as often too wide as too narrow.", "r²SCAN+U can choose the wrong magnetic order, or give one to a crystal that really has none."], "caution": "The crystal's structure or ground state is in some doubt; see the notes after the results.", "structure": {"cell": {"a": 5.064, "b": 8.713, "c": 5.681, "beta": 107.28}, "sites": [["Na", "4g", 0, 0.1682, 0], ["Mn", "2c", 0, 0, 0.5], ["Cr", "4h", 0, 0.3351, 0.5], ["O", "4i", 0.2542, 0, 0.3103], ["O", "8j", 0.2225, 0.1631, 0.6884]], "relaxed_in": "r²SCAN+U (U = 1.7 eV on Mn and 1 eV on Cr)", "starting_structure": "a calculated one from the Alexandria database"}, "values": {"refractive_index_at_long_wavelengths": 2.07, "electronic_permittivity": 4.27, "refractive_index_at_589_nm": 2.15, "refractive_index_at_589_nm_by_polarisation": {"perpendicular to the ab plane": 1.93, "along a": 2.24, "along b": 2.25}, "birefringence_at_long_wavelengths": 0.267, "birefringence_at_589_nm": 0.315, "abbe_number": 17, "onset_of_direct_absorption_at_1_per_μm_eV": 3.43, "onset_above_band_gap_eV": 0.12, "onset_of_direct_absorption_at_10_per_μm_eV": 3.56, "direct_absorption_at_589_nm_per_μm": 0, "efficiency_of_an_ideal_solar_cell_0.5_μm_thick_by_direct_absorption_percent": 1.5}, "ground_state": {"method": "r²SCAN+U", "program": "dft", "energy_above_hull_meV_per_atom": 0, "magnetic_order": "ferrimagnetic", "kind_of_order_is_decided_in_this_method": false}, "notes_on_the_results": {"notes": ["Every transition is moved up by 1.31 eV, which makes the least direct gap 3.43 eV, as in HSE06. The band gap in HSE06 is 3.31 eV, and without phonons nothing is absorbed between the two.", "The transition across r²SCAN+U's least direct gap, at the zone-boundary point k = (0.5, 0.5, 0), is weak: its Kane energy 2|p|²/m is 0.11 eV, as a mean over polarisations. No transition at that point up to 3.0 eV higher has a mean Kane energy of 1 eV.", "The polarisations' onsets lie close together: their spread, from where one reaches 1 per μm to where all do, is 0.08 eV.", "Up to 10 eV, the mean ε₂, smoothed by 0.1 eV, has 5 peaks, of which the lowest in energy and the most prominent are 2.7 at 3.8 eV, 3.7 at 5.1 eV, 7.1 at 7.0 eV and 6.7 at 7.7 eV.", "The remaining notes are on the crystal's structure and ground state.", "The magnetic order is undecided, since the lowest states are too close to rank with confidence.", "The gap depends on the order: in r²SCAN+U and on the same k-points, another state, with opposed spins and no net moment, has a gap that is 0.11 eV wider.", "A non-collinear magnetic order, of which none was calculated, is likely to be lower."]}, "run_times": {"this_property": ["HSE06 single point with band energies (11 atoms, 63 k-points, bands at 7 k-points, spin-polarised): 29 s on 16 vCPUs (Intel Xeon 6975P-C).", "r²SCAN+U single point with independent-particle optics (11 atoms, 384 k-points, 94 bands, k·p interpolation between the k-points, spin-polarised): 97 s on 16 vCPUs (Intel Xeon).", "r²SCAN+U single point with independent-particle optics (11 atoms, 384 k-points, 1 k-point for the optics, 31 empty bands, spin-polarised): 37 s on 16 vCPUs (AMD EPYC).", "Together these used 43 vCPU-minutes."]}}